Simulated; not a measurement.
{"formula": "Ca6Zn2N", "space_group": "P2_1/c", "property": "relaxed structure and formation energy", "method": {"name": "r²SCAN", "program": "dft", "known_error": "On alloys and other crystals with few anions or none in our tests, it missed measured formation enthalpies by 0.05 eV per atom and volumes by 1.5% on average. Its competing phases and elements may have used any of our builds. Put on one zero, their energies agreed within 0.13 meV per atom in nine of ten, but about one magnetic run in fifty ended in another state."}, "notes": ["A learned potential took the relaxation's first steps, and DFT finished it. No distortion of lower symmetry was looked for, except any that an order of spins or orbitals brings, so the crystal may be unstable against one.", "The hull is built from a list of measured and predicted phases of these elements, in the same method. Most of those were relaxed by a learned potential and then loosely by DFT, which in a few left the potential's cell as it was.", "The states at the Fermi level are averaged over about 0.1 eV.", "A label such as Ca1 counts that element's sites, in the structure's order.", "The formation energy is relative to fcc Ca, hcp Zn and N₂ molecules."], "caution": "Some of these results are doubtful; see the notes after them.", "structure": {"cell": {"a": 6.978, "b": 7.278, "c": 12.012, "beta": 124.5}, "sites": [["Ca", "4e", 0.1482, 0.0163, 0.2352], ["Ca", "4e", 0.2235, 0.7218, 0.0432], ["Ca", "4e", 0.3241, 0.1854, 0.0424], ["Zn", "4e", 0.27, 0.065, 0.7494], ["N", "2a", 0, 0, 0]], "relaxed_in": "r²SCAN", "before_relaxation": {"source": "a guess, made by putting other elements into a known structure and scaling its cell", "space_group": "P2_1/c", "cell": {"a": 7.033, "b": 7.179, "c": 12.238, "beta": 124.39}, "sites": [["Ca", "4e", 0.1609, 0.0094, 0.2336], ["Ca", "4e", 0.2257, 0.7242, 0.0355], ["Ca", "4e", 0.3125, 0.1935, 0.036], ["Zn", "4e", 0.2666, 0.0517, 0.7505], ["N", "2a", 0, 0, 0]]}}, "values": {"formation_energy_eV_per_atom": -0.405, "energy_above_hull_meV_per_atom": 8, "cohesive_energy_eV_per_atom": 2.65, "band_gap_eV": 0.0, "states_at_fermi_level_per_eV_per_atom": 0.65, "unenhanced_sommerfeld_coefficient_mJ_per_K2_per_mol_of_atoms": 1.52, "density_g_per_cm3": 2.54, "volume_Å3_per_atom": 27.93, "magnetic_order": "ferromagnetic", "kind_of_order_is_decided_in_this_method": false, "net_moment_μB_per_formula_unit": 0.46, "dimensions_of_bonding": 3, "is_polar": false, "nearest_neighbours_Å": {"Ca–N": 2.4, "Ca–Zn": 3.08}, "neighbours": {"Ca1": "1 N at 2.40 Å and 2 Zn at 3.08 and 3.14 Å", "Ca2": "1 N at 2.43 Å, 3 Zn (1 at 3.11, 1 at 3.34 and 1 at 3.44 Å) and 4 Ca at 3.40 to 3.45 Å", "Ca3": "1 N at 2.43 Å, 3 Zn (1 at 3.09, 1 at 3.27 and 1 at 3.43 Å) and 4 Ca (2 at 3.41, 1 at 3.42 and 1 at 3.45 Å)", "Zn": "8 Ca at 3.08 to 3.44 Å", "N": "6 Ca (2 at 2.40 and 4 at 2.43 Å) [NCa₆ octahedron]"}, "lowest_mixture_of_other_formulas": [{"formula": "Ca2Zn", "space_group": "I4/mmm", "share_of_atoms": 0.667, "formation_energy_eV_per_atom": -0.171, "structure_is_by_analogy": true}, {"formula": "Ca2N", "space_group": "R-3m", "share_of_atoms": 0.333, "formation_energy_eV_per_atom": -0.897, "structure_is_from": "the Materials Project"}], "energy_above_that_mixture_meV_per_atom": 8}, "notes_on_the_results": {"notes": ["Another structure of this formula, one from Alexandria in space group Fm-3m, lies 25 meV per atom above the crystal.", "The magnetic order is undecided, since the lowest states are too close to rank with confidence. DFT often gives a metal weak moments that the real one lacks, so this one's may not be real."]}, "run_times": {"relaxation_and_ground_state": ["The learned potential PET-MAD, first guess at the structure, which DFT may not use (18 atoms): 17 s on 4 vCPUs (AMD EPYC).", "r²SCAN single point (18 atoms, 24 k-points, spin-polarised): 63 s on 4 vCPUs (Intel Xeon).", "r²SCAN single point, 11 runs (18 atoms): from 5 s (72 k-points, light settings) to 3.2 min (200 k-points, spin-polarised) on 16 vCPUs, summing to 12 min.", "r²SCAN relaxation (18 atoms, 72 k-points, spin-polarised, 5 steps): 86 s on 16 vCPUs (Intel Xeon).", "r²SCAN single point with band energies (18 atoms, 200 k-points, bands at 160 k-points, spin-polarised): 1.8 min on 16 vCPUs (Intel Xeon).", "Together these used 4.2 vCPU-hours."]}}